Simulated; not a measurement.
{"formula": "Ca2NiCoO6", "space_group": "I4/m", "property": "magnetocrystalline anisotropy and orbital moments", "method": {"name": "r²SCAN with spin–orbit coupling, by second variation with a local stand-in for r²SCAN's exchange–correlation kernel in the spins' response", "program": "dft", "known_error": "On 20 ferromagnetic metals in our tests, given their measured structures and orders, it had the measured easy direction for 15 and the anisotropy constant within a factor of two for 10, but another order can reverse its sign."}, "notes": ["The finest k-mesh has 2,744 points, with 68 empty bands and a smearing of 0.1 eV.", "An element's sites are numbered as they come in the structure.", "The remaining notes are on the crystal's structure and ground state.", "r²SCAN+U can choose the wrong magnetic order, or give one to a crystal that really has none."], "caution": "The crystal's structure or ground state is in some doubt; see the notes after the results.", "structure": {"cell": {"a": 5.24, "c": 7.568}, "sites": [["Ca", "4d", 0, 0.5, 0.25], ["Ni", "2a", 0, 0, 0], ["Co", "2b", 0, 0, 0.5], ["O", "4e", 0, 0, 0.2584], ["O", "8h", 0.1883, 0.3072, 0]], "relaxed_in": "r²SCAN+U (U = 2.4 eV on Ni and 2.3 eV on Co)", "starting_structure": "a calculated one from the Alexandria database"}, "values": {"anisotropy_constant_MJ_per_m3": null}, "ground_state": {"method": "r²SCAN+U", "program": "dft", "energy_above_hull_meV_per_atom": 114, "magnetic_order": "ferromagnetic"}, "notes_on_the_results": {"notes": ["None of the figures below is given as a value, since it is an oxide or a halide that comes out as a metal, which is often false and then spoils the anisotropy.", "Spin–orbit coupling is added to the collinear state by second variation. In r²SCAN the spin moments within atomic spheres are Ni 0.66, Co 1.96, O1 0.16, O2 −0.04 μB. This calculation leaves out the U, so its moments and gap differ from the ground state's. The net spin moment gives μ₀M = 0.34 T. The magnetic atoms are taken to be those of Ni and Co.", "The spins come out lying in the plane at right angles to c. Along c they cost 0.375 meV per magnetic atom more, so K = −1.16 MJ/m³, to within about 0.01 from the k-points and their smearing.", "Orbital moments within atomic spheres, in second variation, with the spins along c and then along a, and positive where parallel to the atom's spin: Ni 0.020 and 0.042; Co 0.035 and 0.058; O1 −0.001 and 0.003 μB.", "The remaining notes are on the crystal's structure and ground state.", "The Ni and Co ions lie on a symmetry axis and, by a rough count from the net moment, may have their d level partly filled, and no run started from a Jahn–Teller distortion that alternates from ion to ion. So r²SCAN+U could have missed a gap that needs such a distortion, or an order of the orbitals or charges.", "The crystal comes out as a metal with its U, which suits insulators: a U favours moments, and an order of charges or orbitals that would open a gap can be missed."]}, "run_times": {"this_property": ["r²SCAN single point with force-theorem magnetic anisotropy, 2 runs (10 atoms, 7×7×7 k-mesh, spin-polarised): 18 s and 78 s (14×14×14 k-mesh for the non-self-consistent bands) on 16 vCPUs.", "pymatgen, Ewald sums of magnetic dipoles: 2 s on 4 vCPUs (AMD EPYC).", "Together these used 26 vCPU-minutes."]}}